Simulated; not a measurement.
{"material": "amorphous Zn₀.₇Sc₀.₃O₁.₁₅ on 4H-SiC", "family": "amorphous insulators on GaN and silicon carbide", "design": {"channel": "4H-SiC", "host": "Zn", "guest": "Sc", "share": 0.3, "nitrogen": 0}, "what": "one periodic stack of amorphous Zn₀.₇Sc₀.₃O₁.₁₅ and 4H-SiC(0001), with two interfaces", "formula": "Sc16Zn38C120H24O74Si120", "method": "Quenched from the melt with the learned potential PET-MAD, and partly relaxed in r²SCAN with the channel's inner planes held. The barriers use this stack's line-up, HSE06 edges for the channel, and dielectric-dependent PBE0 edges for the vibrating glass. The channel is two mirrored halves, whose backs are capped with hydrogen and face each other across a gap.", "check_against_measurements": {"summary": "Barriers for holes were compared with 18 photoemission values from three groups, mostly of simple oxides on GaN. A change of insulator within one group's values was 0.63 eV off, against 1.03 eV for predicting no change, but among the metal oxides alone it was hardly better than predicting no change. Barriers for electrons failed the same check (1.6 eV off, no better than no change), and oxynitrides, the interface's own dipole and the other properties are unchecked.", "properties": {"barrier for holes": {"bar": "missed, with an error in a change of 0.63 eV, where 0.5 was allowed and predicting no change gives 1.03", "least_change_taken_as_resolved": "0.65 eV"}}, "failed": {"barrier for electrons": "an error in a change of 1.63 eV, against a bar of 0.50 and 1.60 for predicting no change"}}, "known_limit": "Against 12 measured cases on GaN and SiC, ten of this method's conduction edges were within about 0.8 eV, as often high as low. MgO's was about 3 eV too low, and that of an oxide of Al and Ti 1.5 eV too high. So a change in the barrier for electrons between insulators was no better than predicting none.", "caveats": ["By our own rule, a cell is partly crystallised if its cations' strongest Bragg peak is over half a perfect crystal's. Glassy ones have 0.15 to 0.4 of it, and some lie between.", "The hybrid's gaps of these glasses can miss those of real films by about 2 eV either way. Silica's is 9.9 eV against a measured 8.9 (Afanas'ev and Stesmans, 2000), and MgO's barriers on GaN are 2.3 eV for holes and 0.1 for electrons, against a measured 1.2 and 2.8 (Supardan and colleagues, 2019)."], "quench_ps": 15.0, "partly_crystallised": false, "strongest_bragg_peak_of_the_cations": 0.394, "barriers_ev": {"electrons": -1.052, "holes": 1.912}, "r2scan_gap_at_one_k_point_ev": 1.666, "largest_force_left_ev_angstrom": 0.104, "structure_from_learned_potential": {"lattice_angstrom": [[9.228, 5.328, 0.0], [-9.228, 5.328, 0.0], [0.0, 0.0, 45.962]], "sites_fractional": [["Si", 0.0013, 0.5029, 0.5967], ["Si", 0.1688, 0.8365, 0.5965], ["Si", 0.0011, 0.0026, 0.5968], ["Si", 0.1683, 0.3362, 0.5965], ["Si", 0.3345, 0.6693, 0.5962], ["Si", 0.3342, 0.168, 0.597], ["Si", 0.5011, 0.5013, 0.5971], ["Si", 0.6672, 0.8355, 0.5967], ["Si", 0.5027, 0.0038, 0.5956], ["Si", 0.6687, 0.3369, 0.5965], ["Si", 0.8362, 0.671, 0.5962], ["Si", 0.8349, 0.1696, 0.5969], ["C", 0.1674, 0.669, 0.5827], ["C", 0.3348, 0.0023, 0.5827], ["C", 0.168, 0.1689, 0.5832], ["C", 0.3351, 0.5025, 0.5829], ["C", 0.501, 0.8357, 0.5826], ["C", 0.5006, 0.3344, 0.5829], ["C", 0.6677, 0.6684, 0.5831], ["C", 0.8348, 0.0026, 0.583], ["C", 0.669, 0.17, 0.5827], ["C", 0.8352, 0.5031, 0.5829], ["C", 0.0025, 0.8368, 0.5828], ["C", 0.0012, 0.336, 0.583], ["Si", 0.1666, 0.667, 0.5416], ["Si", 0.3334, 0.0004, 0.5416], ["Si", 0.1669, 0.167, 0.5418], ["Si", 0.3337, 0.5004, 0.5417], ["Si", 0.5001, 0.8336, 0.5416], ["Si", 0.4999, 0.3333, 0.5418], ["Si", 0.6667, 0.6668, 0.5418], ["Si", 0.8336, 0.0005, 0.5418], ["Si", 0.6671, 0.1673, 0.5416], ["Si", 0.8336, 0.5005, 0.5417], ["Si", 0.0004, 0.834, 0.5416], ["Si", 0.0001, 0.3337, 0.5418], ["C", 0.1667, 0.5, 0.5279], ["C", 0.3333, 0.8333, 0.5279], ["C", 0.1667, 1.0, 0.5279], ["C", 0.3333, 0.3333, 0.5279], ["C", 0.5, 0.6667, 0.5279], ["C", 0.5, 0.1667, 0.5279], ["C", 0.6667, 0.5, 0.5279], ["C", 0.8333, 0.8333, 0.5279], ["C", 0.6667, 1.0, 0.5279], ["C", 0.8333, 0.3333, 0.5279], ["C", 0.0, 0.6667, 0.5279], ["C", 0.0, 0.1667, 0.5279], ["Si", 0.1667, 0.5, 0.4867], ["Si", 0.3333, 0.8333, 0.4867], ["Si", 0.1667, 1.0, 0.4867], ["Si", 0.3333, 0.3333, 0.4867], ["Si", 0.5, 0.6667, 0.4867], ["Si", 0.5, 0.1667, 0.4867], ["Si", 0.6667, 0.5, 0.4867], ["Si", 0.8333, 0.8333, 0.4867], ["Si", 0.6667, 1.0, 0.4867], ["Si", 0.8333, 0.3333, 0.4867], ["Si", 0.0, 0.6667, 0.4867], ["Si", 0.0, 0.1667, 0.4867], ["C", 0.1667, 0.6667, 0.473], ["C", 0.3333, 0.0, 0.473], ["C", 0.1667, 0.1667, 0.473], ["C", 0.3333, 0.5, 0.473], ["C", 0.5, 0.8333, 0.473], ["C", 0.5, 0.3333, 0.473], ["C", 0.6667, 0.6667, 0.473], ["C", 0.8333, 0.0, 0.473], ["C", 0.6667, 0.1667, 0.473], ["C", 0.8333, 0.5, 0.473], ["C", 0.0, 0.8333, 0.473], ["C", 0.0, 0.3333, 0.473], ["Si", 0.1667, 0.6667, 0.4319], ["Si", 0.3333, 0.0, 0.4319], ["Si", 0.1667, 0.1667, 0.4319], ["Si", 0.3333, 0.5, 0.4319], ["Si", 0.5, 0.8333, 0.4319], ["Si", 0.5, 0.3333, 0.4319], ["Si", 0.6667, 0.6667, 0.4319], ["Si", 0.8333, 0.0, 0.4319], ["Si", 0.6667, 0.1667, 0.4319], ["Si", 0.8333, 0.5, 0.4319], ["Si", 0.0, 0.8333, 0.4319], ["Si", 0.0, 0.3333, 0.4319], ["C", 1.0, 0.5, 0.4183], ["C", 0.1667, 0.8333, 0.4183], ["C", 0.0, 0.0, 0.4183], ["C", 0.1667, 0.3333, 0.4183], ["C", 0.3333, 0.6667, 0.4183], ["C", 0.3333, 0.1667, 0.4183], ["C", 0.5, 0.5, 0.4183], ["C", 0.6667, 0.8333, 0.4183], ["C", 0.5, 1.0, 0.4183], ["C", 0.6667, 0.3333, 0.4183], ["C", 0.8333, 0.6667, 0.4183], ["C", 0.8333, 0.1667, 0.4183], ["Si", 1.0, 0.5, 0.3771], ["Si", 0.1667, 0.8333, 0.3771], ["Si", 0.0, 0.0, 0.3771], ["Si", 0.1667, 0.3333, 0.3771], ["Si", 0.3333, 0.6667, 0.3771], ["Si", 0.3333, 0.1667, 0.3771], ["Si", 0.5, 0.5, 0.3771], ["Si", 0.6667, 0.8333, 0.3771], ["Si", 0.5, 1.0, 0.3771], ["Si", 0.6667, 0.3333, 0.3771], ["Si", 0.8333, 0.6667, 0.3771], ["Si", 0.8333, 0.1667, 0.3771], ["C", 0.1667, 0.6667, 0.3634], ["C", 0.3333, 0.0, 0.3634], ["C", 0.1667, 0.1667, 0.3634], ["C", 0.3333, 0.5, 0.3634], ["C", 0.5, 0.8333, 0.3634], ["C", 0.5, 0.3333, 0.3634], ["C", 0.6667, 0.6667, 0.3634], ["C", 0.8333, 0.0, 0.3634], ["C", 0.6667, 0.1667, 0.3634], ["C", 0.8333, 0.5, 0.3634], ["C", 0.0, 0.8333, 0.3634], ["C", 0.0, 0.3333, 0.3634], ["H", 0.1667, 0.6667, 0.3401], ["H", 0.3333, 0.0, 0.3401], ["H", 0.1667, 0.1667, 0.3401], ["H", 0.3333, 0.5, 0.3401], ["H", 0.5, 0.8333, 0.3401], ["H", 0.5, 0.3333, 0.3401], ["H", 0.6667, 0.6667, 0.3401], ["H", 0.8333, 0.0, 0.3401], ["H", 0.6667, 0.1667, 0.3401], ["H", 0.8333, 0.5, 0.3401], ["H", 0.0, 0.8333, 0.3401], ["H", 0.0, 0.3333, 0.3401], ["Si", 0.9999, 0.5018, 0.9999], ["Si", 0.1674, 0.8334, 0.9992], ["Si", 0.9952, 0.9982, 0.9995], ["Si", 0.1659, 0.3325, 0.0002], ["Si", 0.3325, 0.6649, 0.9996], ["Si", 0.3301, 0.165, 0.9989], ["Si", 0.4968, 0.4975, 0.9998], ["Si", 0.6672, 0.8333, 0.9998], ["Si", 0.4994, 0.0007, 0.9998], ["Si", 0.6667, 0.3344, 0.9992], ["Si", 0.8313, 0.6648, 0.9983], ["Si", 0.8297, 0.1665, 0.0006], ["C", 0.1671, 0.6667, 0.0135], ["C", 0.3328, 0.0, 0.0133], ["C", 0.164, 0.1652, 0.0133], ["C", 0.3317, 0.4992, 0.0138], ["C", 0.4991, 0.8326, 0.013], ["C", 0.4984, 0.3318, 0.013], ["C", 0.6656, 0.6657, 0.013], ["C", 0.8308, 0.0001, 0.0138], ["C", 0.6647, 0.1669, 0.0138], ["C", 0.8331, 0.5006, 0.0133], ["C", 0.9986, 0.832, 0.0125], ["C", 0.9986, 0.3333, 0.0133], ["Si", 0.1668, 0.6668, 0.0546], ["Si", 0.3333, 0.0002, 0.0544], ["Si", 0.1663, 0.1663, 0.0545], ["Si", 0.3331, 0.4999, 0.0548], ["Si", 0.4998, 0.8332, 0.0545], ["Si", 0.4997, 0.3329, 0.0543], ["Si", 0.6667, 0.6665, 0.0543], ["Si", 0.8329, 0.9999, 0.0548], ["Si", 0.6661, 0.1668, 0.0547], ["Si", 0.8333, 0.5004, 0.0544], ["Si", 0.9997, 0.8329, 0.0541], ["Si", 0.9998, 0.3334, 0.0546], ["C", 0.1667, 0.5, 0.0684], ["C", 0.3333, 0.8333, 0.0684], ["C", 0.1667, 1.0, 0.0684], ["C", 0.3333, 0.3333, 0.0684], ["C", 0.5, 0.6667, 0.0684], ["C", 0.5, 0.1667, 0.0684], ["C", 0.6667, 0.5, 0.0684], ["C", 0.8333, 0.8333, 0.0684], ["C", 0.6667, 1.0, 0.0684], ["C", 0.8333, 0.3333, 0.0684], ["C", 0.0, 0.6667, 0.0684], ["C", 0.0, 0.1667, 0.0684], ["Si", 0.1667, 0.5, 0.1096], ["Si", 0.3333, 0.8333, 0.1096], ["Si", 0.1667, 1.0, 0.1096], ["Si", 0.3333, 0.3333, 0.1096], ["Si", 0.5, 0.6667, 0.1096], ["Si", 0.5, 0.1667, 0.1096], ["Si", 0.6667, 0.5, 0.1096], ["Si", 0.8333, 0.8333, 0.1096], ["Si", 0.6667, 1.0, 0.1096], ["Si", 0.8333, 0.3333, 0.1096], ["Si", 0.0, 0.6667, 0.1096], ["Si", 0.0, 0.1667, 0.1096], ["C", 0.1667, 0.6667, 0.1233], ["C", 0.3333, 0.0, 0.1233], ["C", 0.1667, 0.1667, 0.1233], ["C", 0.3333, 0.5, 0.1233], ["C", 0.5, 0.8333, 0.1233], ["C", 0.5, 0.3333, 0.1233], ["C", 0.6667, 0.6667, 0.1233], ["C", 0.8333, 0.0, 0.1233], ["C", 0.6667, 0.1667, 0.1233], ["C", 0.8333, 0.5, 0.1233], ["C", 0.0, 0.8333, 0.1233], ["C", 0.0, 0.3333, 0.1233], ["Si", 0.1667, 0.6667, 0.1644], ["Si", 0.3333, 0.0, 0.1644], ["Si", 0.1667, 0.1667, 0.1644], ["Si", 0.3333, 0.5, 0.1644], ["Si", 0.5, 0.8333, 0.1644], ["Si", 0.5, 0.3333, 0.1644], ["Si", 0.6667, 0.6667, 0.1644], ["Si", 0.8333, 0.0, 0.1644], ["Si", 0.6667, 0.1667, 0.1644], ["Si", 0.8333, 0.5, 0.1644], ["Si", 0.0, 0.8333, 0.1644], ["Si", 0.0, 0.3333, 0.1644], ["C", 1.0, 0.5, 0.1779], ["C", 0.1667, 0.8333, 0.1779], ["C", 0.0, 0.0, 0.1779], ["C", 0.1667, 0.3333, 0.1779], ["C", 0.3333, 0.6667, 0.1779], ["C", 0.3333, 0.1667, 0.1779], ["C", 0.5, 0.5, 0.1779], ["C", 0.6667, 0.8333, 0.1779], ["C", 0.5, 1.0, 0.1779], ["C", 0.6667, 0.3333, 0.1779], ["C", 0.8333, 0.6667, 0.1779], ["C", 0.8333, 0.1667, 0.1779], ["Si", 1.0, 0.5, 0.2191], ["Si", 0.1667, 0.8333, 0.2191], ["Si", 0.0, 0.0, 0.2191], ["Si", 0.1667, 0.3333, 0.2191], ["Si", 0.3333, 0.6667, 0.2191], ["Si", 0.3333, 0.1667, 0.2191], ["Si", 0.5, 0.5, 0.2191], ["Si", 0.6667, 0.8333, 0.2191], ["Si", 0.5, 1.0, 0.2191], ["Si", 0.6667, 0.3333, 0.2191], ["Si", 0.8333, 0.6667, 0.2191], ["Si", 0.8333, 0.1667, 0.2191], ["C", 0.1667, 0.6667, 0.2328], ["C", 0.3333, 0.0, 0.2328], ["C", 0.1667, 0.1667, 0.2328], ["C", 0.3333, 0.5, 0.2328], ["C", 0.5, 0.8333, 0.2328], ["C", 0.5, 0.3333, 0.2328], ["C", 0.6667, 0.6667, 0.2328], ["C", 0.8333, 0.0, 0.2328], ["C", 0.6667, 0.1667, 0.2328], ["C", 0.8333, 0.5, 0.2328], ["C", 0.0, 0.8333, 0.2328], ["C", 0.0, 0.3333, 0.2328], ["H", 0.1667, 0.6667, 0.2561], ["H", 0.3333, 0.0, 0.2561], ["H", 0.1667, 0.1667, 0.2561], ["H", 0.3333, 0.5, 0.2561], ["H", 0.5, 0.8333, 0.2561], ["H", 0.5, 0.3333, 0.2561], ["H", 0.6667, 0.6667, 0.2561], ["H", 0.8333, 0.0, 0.2561], ["H", 0.6667, 0.1667, 0.2561], ["H", 0.8333, 0.5, 0.2561], ["H", 0.0, 0.8333, 0.2561], ["H", 0.0, 0.3333, 0.2561], ["Zn", 0.8326, 0.5163, 0.9339], ["O", 0.4952, 0.1513, 0.9077], ["O", 0.5018, 0.7494, 0.7924], ["Zn", 0.5285, 0.5198, 0.8844], ["O", 0.1851, 0.6818, 0.6822], ["O", 0.0121, 0.3374, 0.682], ["O", 0.5597, 0.0994, 0.7956], ["O", 0.5048, 0.0076, 0.6317], ["O", 0.3141, 0.4286, 0.8066], ["Zn", 0.3235, 0.1634, 0.7069], ["O", 0.0018, 0.1666, 0.9174], ["O", 0.8667, 0.498, 0.8515], ["Zn", 0.775, 0.9351, 0.7189], ["Zn", 0.0857, 0.7434, 0.7847], ["Zn", 0.1171, 0.2744, 0.8844], ["Zn", 0.4725, 0.1531, 0.8304], ["O", 0.326, 0.3534, 0.9004], ["O", 0.8426, 0.678, 0.6321], ["O", 0.2301, 0.9409, 0.8021], ["Sc", 0.3309, 0.1719, 0.8824], ["Sc", 0.6529, 0.3394, 0.7749], ["Zn", 0.6705, 0.5181, 0.6552], ["Zn", 0.3064, 0.596, 0.7951], ["O", 0.7333, 0.4942, 0.7429], ["O", 0.0541, 0.3712, 0.8545], ["O", 0.505, 0.0033, 0.9638], ["Zn", 0.8415, 0.3349, 0.6606], ["O", 0.1639, 0.1535, 0.8548], ["O", 0.1742, 0.8408, 0.6325], ["O", 0.8205, 0.6547, 0.9626], ["O", 0.8366, 0.9985, 0.681], ["O", 0.9717, 0.8319, 0.8565], ["O", 0.0039, 0.5058, 0.6327], ["Sc", 0.5102, 0.8252, 0.9363], ["O", 0.4339, 0.2602, 0.7886], ["O", 0.3239, 0.4945, 0.6852], ["O", 0.6673, 0.8394, 0.6319], ["Zn", 0.6823, 0.3548, 0.8776], ["O", 0.4523, 0.8353, 0.8503], ["Zn", 0.5556, 0.9244, 0.7736], ["Zn", 0.5068, 0.6693, 0.6831], ["O", 0.0162, 0.6536, 0.9076], ["O", 0.1697, 0.3406, 0.6322], ["O", 0.1774, 0.8303, 0.9638], ["O", 0.1583, 0.4915, 0.9157], ["O", 0.8303, 0.8182, 0.7411], ["Zn", 0.8443, 0.6797, 0.71], ["Sc", 0.08, 0.9789, 0.8253], ["O", 0.4892, 0.3213, 0.6849], ["Zn", 0.7398, 0.1893, 0.8223], ["Sc", 0.349, 0.8419, 0.6576], ["O", 0.6631, 0.1848, 0.6843], ["Sc", 0.9945, 0.3314, 0.9388], ["O", 0.1607, 0.6426, 0.8082], ["Zn", 0.508, 0.1802, 0.6551], ["O", 0.655, 0.0011, 0.9142], ["O", 0.6479, 0.1663, 0.857], ["Zn", 0.3286, 0.0034, 0.9388], ["Zn", 0.153, 0.9995, 0.6593], ["O", 0.8251, 0.1708, 0.9644], ["O", 0.1784, 0.1813, 0.6833], ["O", 0.837, 0.3426, 0.9134], ["Zn", 0.9912, 0.4803, 0.8839], ["Zn", 0.9823, 0.2456, 0.775], ["O", 0.3326, 0.1635, 0.633], ["O", 0.5475, 0.1992, 0.7391], ["Sc", 0.4968, 0.9845, 0.8816], ["O", 0.6724, 0.8375, 0.9638], ["Zn", 0.5426, 0.7441, 0.8334], ["Sc", 0.189, 0.8146, 0.7134], ["Zn", 0.9928, 0.4668, 0.8244], ["Sc", 0.1712, 0.5046, 0.6603], ["Zn", 0.2553, 0.2647, 0.7741], ["O", 0.3505, 0.8389, 0.9145], ["O", 0.3355, 0.6628, 0.9633], ["O", 0.4857, 0.4949, 0.9644], ["O", 0.3302, 0.0045, 0.8578], ["O", 0.613, 0.6267, 0.8474], ["O", 0.1451, 0.3296, 0.7502], ["Zn", 0.3412, 0.3454, 0.658], ["Zn", 0.1561, 0.3319, 0.7092], ["O", 0.6917, 0.5085, 0.8013], ["O", 0.3156, 0.1541, 0.9635], ["O", 0.0069, 0.5069, 0.964], ["O", 0.342, 0.9944, 0.6875], ["O", 0.1675, 0.3361, 0.9642], ["Zn", 0.0313, 0.9355, 0.7459], ["Zn", 0.4951, 0.4363, 0.8198], ["O", 0.3284, 0.6726, 0.6319], ["O", 0.0291, 0.8304, 0.6877], ["O", 0.834, 0.1725, 0.6327], ["O", 0.684, 0.5083, 0.9051], ["Sc", 0.5397, 0.0223, 0.7144], ["O", 0.056, 0.1322, 0.798], ["Zn", 0.8288, 0.0104, 0.9393], ["O", 0.5006, 0.4952, 0.6326], ["Sc", 0.6541, 0.1805, 0.9354], ["O", 0.4988, 0.3225, 0.8541], ["O", 0.5126, 0.8578, 0.6846], ["O", 0.001, 0.0017, 0.6327], ["Sc", 0.6628, 0.3572, 0.7077], ["O", 0.0436, 0.7491, 0.745], ["O", 0.8671, 0.3164, 0.7937], ["Sc", 0.3722, 0.0589, 0.769], ["Zn", 0.1458, 0.2905, 0.8288], ["Zn", 0.1428, 0.1247, 0.9402], ["O", 0.9793, 0.9967, 0.9643], ["Zn", 0.6797, 0.0026, 0.6571], ["Sc", 0.1724, 0.6782, 0.9352], ["Zn", 0.0598, 0.838, 0.8924], ["O", 0.6831, 0.0126, 0.7416], ["O", 0.3683, 0.8994, 0.7436], ["O", 0.1852, 0.016, 0.9109], ["Sc", 0.3329, 0.4801, 0.9342], ["Zn", 0.6532, 0.622, 0.9393], ["Zn", 0.9995, 0.1651, 0.6602], ["Zn", 0.2967, 0.8392, 0.8306], ["Sc", 0.816, 0.6486, 0.837], ["O", 0.2238, 0.0878, 0.7445], ["Zn", 0.8227, 0.835, 0.6567], ["Zn", 0.7837, 0.6635, 0.7705], ["O", 0.5123, 0.6549, 0.9157], ["Zn", 0.9984, 0.6688, 0.6584], ["O", 0.6723, 0.3411, 0.6323], ["O", 0.929, 0.7788, 0.8014], ["O", 0.6871, 0.6735, 0.6841], ["O", 0.6746, 0.3349, 0.9639], ["O", 0.8256, 0.5072, 0.682]]}, "structure_after_r2scan": {"lattice_angstrom": [[9.228, 5.328, 0.0], [-9.228, 5.328, 0.0], [0.0, 0.0, 45.962]], "sites_fractional": [["Si", 0.0006, 0.5006, 0.5965], ["Si", 0.1678, 0.8345, 0.5966], ["Si", 0.0002, 0.0004, 0.5965], ["Si", 0.1677, 0.3338, 0.5962], ["Si", 0.3337, 0.6668, 0.596], ["Si", 0.3335, 0.1657, 0.5968], ["Si", 0.5002, 0.4993, 0.5969], ["Si", 0.6659, 0.8333, 0.5964], ["Si", 0.5018, 0.0015, 0.5955], ["Si", 0.6681, 0.3349, 0.5962], ["Si", 0.8361, 0.6693, 0.5962], ["Si", 0.8342, 0.1673, 0.5965], ["C", 0.1667, 0.6674, 0.5829], ["C", 0.3341, 0.0002, 0.5828], ["C", 0.1673, 0.1668, 0.5831], ["C", 0.3345, 0.5007, 0.5829], ["C", 0.5, 0.8338, 0.5826], ["C", 0.5, 0.3327, 0.5829], ["C", 0.6674, 0.6667, 0.5832], ["C", 0.8339, 0.0006, 0.5829], ["C", 0.6682, 0.1681, 0.5827], ["C", 0.8347, 0.5015, 0.5829], ["C", 0.0021, 0.8351, 0.5828], ["C", 0.0006, 0.334, 0.583], ["Si", 0.1664, 0.6667, 0.5417], ["Si", 0.3332, 0.9999, 0.5416], ["Si", 0.1667, 0.1666, 0.5418], ["Si", 0.3336, 0.5001, 0.5417], ["Si", 0.4999, 0.8332, 0.5415], ["Si", 0.4998, 0.333, 0.5418], ["Si", 0.6666, 0.6664, 0.5418], ["Si", 0.8335, 0.0001, 0.5417], ["Si", 0.6669, 0.1669, 0.5415], ["Si", 0.8335, 0.5002, 0.5416], ["Si", 0.0004, 0.8336, 0.5416], ["Si", 1.0, 0.3334, 0.5417], ["C", 0.1667, 0.5, 0.5279], ["C", 0.3333, 0.8333, 0.5279], ["C", 0.1667, 1.0, 0.5279], ["C", 0.3333, 0.3333, 0.5279], ["C", 0.5, 0.6667, 0.5279], ["C", 0.5, 0.1667, 0.5279], ["C", 0.6667, 0.5, 0.5279], ["C", 0.8333, 0.8333, 0.5279], ["C", 0.6667, 1.0, 0.5279], ["C", 0.8333, 0.3333, 0.5279], ["C", 0.0, 0.6667, 0.5279], ["C", 0.0, 0.1667, 0.5279], ["Si", 0.1667, 0.5, 0.4867], ["Si", 0.3333, 0.8333, 0.4867], ["Si", 0.1667, 1.0, 0.4867], ["Si", 0.3333, 0.3333, 0.4867], ["Si", 0.5, 0.6667, 0.4867], ["Si", 0.5, 0.1667, 0.4867], ["Si", 0.6667, 0.5, 0.4867], ["Si", 0.8333, 0.8333, 0.4867], ["Si", 0.6667, 1.0, 0.4867], ["Si", 0.8333, 0.3333, 0.4867], ["Si", 0.0, 0.6667, 0.4867], ["Si", 0.0, 0.1667, 0.4867], ["C", 0.1667, 0.6667, 0.473], ["C", 0.3333, 0.0, 0.473], ["C", 0.1667, 0.1667, 0.473], ["C", 0.3333, 0.5, 0.473], ["C", 0.5, 0.8333, 0.473], ["C", 0.5, 0.3333, 0.473], ["C", 0.6667, 0.6667, 0.473], ["C", 0.8333, 0.0, 0.473], ["C", 0.6667, 0.1667, 0.473], ["C", 0.8333, 0.5, 0.473], ["C", 0.0, 0.8333, 0.473], ["C", 0.0, 0.3333, 0.473], ["Si", 0.1667, 0.6667, 0.4319], ["Si", 0.3333, 0.0, 0.4319], ["Si", 0.1667, 0.1667, 0.4319], ["Si", 0.3333, 0.5, 0.4319], ["Si", 0.5, 0.8333, 0.4319], ["Si", 0.5, 0.3333, 0.4319], ["Si", 0.6667, 0.6667, 0.4319], ["Si", 0.8333, 0.0, 0.4319], ["Si", 0.6667, 0.1667, 0.4319], ["Si", 0.8333, 0.5, 0.4319], ["Si", 0.0, 0.8333, 0.4319], ["Si", 0.0, 0.3333, 0.4319], ["C", 1.0, 0.5, 0.4183], ["C", 0.1667, 0.8333, 0.4183], ["C", 0.0, 0.0, 0.4183], ["C", 0.1667, 0.3333, 0.4183], ["C", 0.3333, 0.6667, 0.4183], ["C", 0.3333, 0.1667, 0.4183], ["C", 0.5, 0.5, 0.4183], ["C", 0.6667, 0.8333, 0.4183], ["C", 0.5, 1.0, 0.4183], ["C", 0.6667, 0.3333, 0.4183], ["C", 0.8333, 0.6667, 0.4183], ["C", 0.8333, 0.1667, 0.4183], ["Si", 1.0, 0.5, 0.3771], ["Si", 0.1667, 0.8333, 0.3771], ["Si", 0.0, 0.0, 0.3771], ["Si", 0.1667, 0.3333, 0.3771], ["Si", 0.3333, 0.6667, 0.3771], ["Si", 0.3333, 0.1667, 0.3771], ["Si", 0.5, 0.5, 0.3771], ["Si", 0.6667, 0.8333, 0.3771], ["Si", 0.5, 1.0, 0.3771], ["Si", 0.6667, 0.3333, 0.3771], ["Si", 0.8333, 0.6667, 0.3771], ["Si", 0.8333, 0.1667, 0.3771], ["C", 0.1667, 0.6667, 0.3634], ["C", 0.3333, 0.0, 0.3634], ["C", 0.1667, 0.1667, 0.3634], ["C", 0.3333, 0.5, 0.3634], ["C", 0.5, 0.8333, 0.3634], ["C", 0.5, 0.3333, 0.3634], ["C", 0.6667, 0.6667, 0.3634], ["C", 0.8333, 0.0, 0.3634], ["C", 0.6667, 0.1667, 0.3634], ["C", 0.8333, 0.5, 0.3634], ["C", 0.0, 0.8333, 0.3634], ["C", 0.0, 0.3333, 0.3634], ["H", 0.1667, 0.6667, 0.3401], ["H", 0.3333, 0.0, 0.3401], ["H", 0.1667, 0.1667, 0.3401], ["H", 0.3333, 0.5, 0.3401], ["H", 0.5, 0.8333, 0.3401], ["H", 0.5, 0.3333, 0.3401], ["H", 0.6667, 0.6667, 0.3401], ["H", 0.8333, 0.0, 0.3401], ["H", 0.6667, 0.1667, 0.3401], ["H", 0.8333, 0.5, 0.3401], ["H", 0.0, 0.8333, 0.3401], ["H", 0.0, 0.3333, 0.3401], ["Si", 0.9998, 0.5011, 0.0001], ["Si", 0.167, 0.8328, 0.9996], ["Si", 0.9953, 0.9975, 0.9997], ["Si", 0.1663, 0.332, 0.0004], ["Si", 0.3325, 0.6642, 0.9999], ["Si", 0.3304, 0.1645, 0.9991], ["Si", 0.4969, 0.4969, 0.0001], ["Si", 0.6677, 0.8326, 0.0002], ["Si", 0.4995, 0.0003, 0.0002], ["Si", 0.6668, 0.334, 0.9995], ["Si", 0.8313, 0.6642, 0.9986], ["Si", 0.8301, 0.1659, 0.0008], ["C", 0.167, 0.6661, 0.0135], ["C", 0.3329, 0.9996, 0.0134], ["C", 0.1643, 0.1647, 0.0133], ["C", 0.3318, 0.4987, 0.0138], ["C", 0.4994, 0.8322, 0.013], ["C", 0.4985, 0.3313, 0.013], ["C", 0.6656, 0.665, 0.0131], ["C", 0.8312, 0.9997, 0.0139], ["C", 0.665, 0.1666, 0.0139], ["C", 0.8333, 0.5002, 0.0133], ["C", 0.9986, 0.8315, 0.0126], ["C", 0.999, 0.3329, 0.0133], ["Si", 0.1667, 0.6666, 0.0546], ["Si", 0.3333, 0.0001, 0.0545], ["Si", 0.1663, 0.1662, 0.0545], ["Si", 0.333, 0.4998, 0.0548], ["Si", 0.4997, 0.833, 0.0545], ["Si", 0.4997, 0.3327, 0.0543], ["Si", 0.6667, 0.6662, 0.0544], ["Si", 0.8329, 0.9999, 0.0549], ["Si", 0.6661, 0.1667, 0.0548], ["Si", 0.8333, 0.5002, 0.0545], ["Si", 0.9996, 0.8327, 0.0542], ["Si", 0.9998, 0.3332, 0.0547], ["C", 0.1667, 0.5, 0.0684], ["C", 0.3333, 0.8333, 0.0684], ["C", 0.1667, 1.0, 0.0684], ["C", 0.3333, 0.3333, 0.0684], ["C", 0.5, 0.6667, 0.0684], ["C", 0.5, 0.1667, 0.0684], ["C", 0.6667, 0.5, 0.0684], ["C", 0.8333, 0.8333, 0.0684], ["C", 0.6667, 1.0, 0.0684], ["C", 0.8333, 0.3333, 0.0684], ["C", 0.0, 0.6667, 0.0684], ["C", 0.0, 0.1667, 0.0684], ["Si", 0.1667, 0.5, 0.1096], ["Si", 0.3333, 0.8333, 0.1096], ["Si", 0.1667, 1.0, 0.1096], ["Si", 0.3333, 0.3333, 0.1096], ["Si", 0.5, 0.6667, 0.1096], ["Si", 0.5, 0.1667, 0.1096], ["Si", 0.6667, 0.5, 0.1096], ["Si", 0.8333, 0.8333, 0.1096], ["Si", 0.6667, 1.0, 0.1096], ["Si", 0.8333, 0.3333, 0.1096], ["Si", 0.0, 0.6667, 0.1096], ["Si", 0.0, 0.1667, 0.1096], ["C", 0.1667, 0.6667, 0.1233], ["C", 0.3333, 0.0, 0.1233], ["C", 0.1667, 0.1667, 0.1233], ["C", 0.3333, 0.5, 0.1233], ["C", 0.5, 0.8333, 0.1233], ["C", 0.5, 0.3333, 0.1233], ["C", 0.6667, 0.6667, 0.1233], ["C", 0.8333, 0.0, 0.1233], ["C", 0.6667, 0.1667, 0.1233], ["C", 0.8333, 0.5, 0.1233], ["C", 0.0, 0.8333, 0.1233], ["C", 0.0, 0.3333, 0.1233], ["Si", 0.1667, 0.6667, 0.1644], ["Si", 0.3333, 0.0, 0.1644], ["Si", 0.1667, 0.1667, 0.1644], ["Si", 0.3333, 0.5, 0.1644], ["Si", 0.5, 0.8333, 0.1644], ["Si", 0.5, 0.3333, 0.1644], ["Si", 0.6667, 0.6667, 0.1644], ["Si", 0.8333, 0.0, 0.1644], ["Si", 0.6667, 0.1667, 0.1644], ["Si", 0.8333, 0.5, 0.1644], ["Si", 0.0, 0.8333, 0.1644], ["Si", 0.0, 0.3333, 0.1644], ["C", 1.0, 0.5, 0.1779], ["C", 0.1667, 0.8333, 0.1779], ["C", 0.0, 0.0, 0.1779], ["C", 0.1667, 0.3333, 0.1779], ["C", 0.3333, 0.6667, 0.1779], ["C", 0.3333, 0.1667, 0.1779], ["C", 0.5, 0.5, 0.1779], ["C", 0.6667, 0.8333, 0.1779], ["C", 0.5, 1.0, 0.1779], ["C", 0.6667, 0.3333, 0.1779], ["C", 0.8333, 0.6667, 0.1779], ["C", 0.8333, 0.1667, 0.1779], ["Si", 1.0, 0.5, 0.2191], ["Si", 0.1667, 0.8333, 0.2191], ["Si", 0.0, 0.0, 0.2191], ["Si", 0.1667, 0.3333, 0.2191], ["Si", 0.3333, 0.6667, 0.2191], ["Si", 0.3333, 0.1667, 0.2191], ["Si", 0.5, 0.5, 0.2191], ["Si", 0.6667, 0.8333, 0.2191], ["Si", 0.5, 1.0, 0.2191], ["Si", 0.6667, 0.3333, 0.2191], ["Si", 0.8333, 0.6667, 0.2191], ["Si", 0.8333, 0.1667, 0.2191], ["C", 0.1667, 0.6667, 0.2328], ["C", 0.3333, 0.0, 0.2328], ["C", 0.1667, 0.1667, 0.2328], ["C", 0.3333, 0.5, 0.2328], ["C", 0.5, 0.8333, 0.2328], ["C", 0.5, 0.3333, 0.2328], ["C", 0.6667, 0.6667, 0.2328], ["C", 0.8333, 0.0, 0.2328], ["C", 0.6667, 0.1667, 0.2328], ["C", 0.8333, 0.5, 0.2328], ["C", 0.0, 0.8333, 0.2328], ["C", 0.0, 0.3333, 0.2328], ["H", 0.1667, 0.6667, 0.2561], ["H", 0.3333, 0.0, 0.2561], ["H", 0.1667, 0.1667, 0.2561], ["H", 0.3333, 0.5, 0.2561], ["H", 0.5, 0.8333, 0.2561], ["H", 0.5, 0.3333, 0.2561], ["H", 0.6667, 0.6667, 0.2561], ["H", 0.8333, 0.0, 0.2561], ["H", 0.6667, 0.1667, 0.2561], ["H", 0.8333, 0.5, 0.2561], ["H", 0.0, 0.8333, 0.2561], ["H", 0.0, 0.3333, 0.2561], ["Zn", 0.8327, 0.5141, 0.9347], ["O", 0.5016, 0.1533, 0.9072], ["O", 0.507, 0.7544, 0.7943], ["Zn", 0.5305, 0.5202, 0.8854], ["O", 0.1833, 0.6745, 0.6817], ["O", 0.0105, 0.3306, 0.6815], ["O", 0.562, 0.1082, 0.7956], ["O", 0.5029, 0.0035, 0.6318], ["O", 0.317, 0.4286, 0.8068], ["Zn", 0.3239, 0.1541, 0.7056], ["O", 0.0041, 0.1649, 0.9177], ["O", 0.8711, 0.4933, 0.8521], ["Zn", 0.7762, 0.9289, 0.7188], ["Zn", 0.0918, 0.7448, 0.7859], ["Zn", 0.1176, 0.2673, 0.8845], ["Zn", 0.4778, 0.1423, 0.8319], ["O", 0.3294, 0.3522, 0.9004], ["O", 0.8441, 0.676, 0.6323], ["O", 0.2355, 0.9409, 0.8031], ["Sc", 0.334, 0.1694, 0.8828], ["Sc", 0.644, 0.3345, 0.7741], ["Zn", 0.6704, 0.5125, 0.6539], ["Zn", 0.3138, 0.6001, 0.798], ["O", 0.7305, 0.4879, 0.7419], ["O", 0.0622, 0.3701, 0.8552], ["O", 0.505, 0.0026, 0.964], ["Zn", 0.8423, 0.3308, 0.6595], ["O", 0.1653, 0.1483, 0.8552], ["O", 0.1723, 0.8375, 0.633], ["O", 0.8215, 0.6539, 0.9627], ["O", 0.8348, 0.9911, 0.6807], ["O", 0.9702, 0.8287, 0.857], ["O", 0.0031, 0.5015, 0.6327], ["Sc", 0.5106, 0.8231, 0.9374], ["O", 0.4299, 0.263, 0.7846], ["O", 0.3222, 0.4859, 0.6848], ["O", 0.6631, 0.8356, 0.6318], ["Zn", 0.6833, 0.3474, 0.8789], ["O", 0.4512, 0.8269, 0.8521], ["Zn", 0.5543, 0.9208, 0.773], ["Zn", 0.5044, 0.6614, 0.6814], ["O", 0.0174, 0.6525, 0.908], ["O", 0.169, 0.336, 0.6319], ["O", 0.1771, 0.8291, 0.9641], ["O", 0.1589, 0.4906, 0.9159], ["O", 0.83, 0.8065, 0.7396], ["Zn", 0.8341, 0.6664, 0.7088], ["Sc", 0.0793, 0.9741, 0.8252], ["O", 0.4891, 0.313, 0.6844], ["Zn", 0.7457, 0.1915, 0.8226], ["Sc", 0.3486, 0.8367, 0.6573], ["O", 0.6643, 0.1775, 0.6836], ["Sc", 0.995, 0.3294, 0.9391], ["O", 0.1651, 0.643, 0.8101], ["Zn", 0.5081, 0.1754, 0.6542], ["O", 0.6565, 0.999, 0.915], ["O", 0.6524, 0.1592, 0.8573], ["Zn", 0.3285, 0.0007, 0.9397], ["Zn", 0.1485, 0.9922, 0.6588], ["O", 0.8256, 0.1697, 0.9645], ["O", 0.177, 0.1726, 0.6825], ["O", 0.8369, 0.3407, 0.9136], ["Zn", 0.9976, 0.4808, 0.8846], ["Zn", 0.9792, 0.231, 0.7749], ["O", 0.3317, 0.1592, 0.6329], ["O", 0.5487, 0.1918, 0.7383], ["Sc", 0.5008, 0.9806, 0.8828], ["O", 0.673, 0.8359, 0.9641], ["Zn", 0.5474, 0.7421, 0.8351], ["Sc", 0.1954, 0.8031, 0.7144], ["Zn", 0.998, 0.4628, 0.8252], ["Sc", 0.1707, 0.4979, 0.6597], ["Zn", 0.2536, 0.2608, 0.773], ["O", 0.3523, 0.8392, 0.9153], ["O", 0.3349, 0.6611, 0.9634], ["O", 0.4859, 0.4943, 0.9646], ["O", 0.3321, 0.9981, 0.859], ["O", 0.6133, 0.6196, 0.8478], ["O", 0.1367, 0.3089, 0.7488], ["Zn", 0.3399, 0.3378, 0.6572], ["Zn", 0.1536, 0.3222, 0.7082], ["O", 0.6946, 0.5039, 0.8014], ["O", 0.3179, 0.154, 0.9636], ["O", 0.0068, 0.5051, 0.964], ["O", 0.3448, 0.9844, 0.6884], ["O", 0.168, 0.3353, 0.9642], ["Zn", 0.033, 0.9193, 0.7374], ["Zn", 0.497, 0.4311, 0.8195], ["O", 0.3268, 0.6679, 0.6319], ["O", 0.0348, 0.8293, 0.6907], ["O", 0.8336, 0.1683, 0.6325], ["O", 0.6857, 0.5059, 0.9051], ["Sc", 0.5436, 0.0168, 0.7142], ["O", 0.0586, 0.1287, 0.7989], ["Zn", 0.8302, 0.0084, 0.9398], ["O", 0.4992, 0.4922, 0.6325], ["Sc", 0.6551, 0.1792, 0.9364], ["O", 0.4999, 0.3132, 0.853], ["O", 0.5113, 0.8501, 0.6846], ["O", 0.9986, 0.9971, 0.6327], ["Sc", 0.6631, 0.3489, 0.7069], ["O", 0.0504, 0.7378, 0.7462], ["O", 0.8781, 0.3113, 0.7948], ["Sc", 0.3705, 0.0546, 0.7686], ["Zn", 0.1516, 0.2874, 0.829], ["Zn", 0.1445, 0.1231, 0.9409], ["O", 0.98, 0.996, 0.9644], ["Zn", 0.6788, 0.9993, 0.6569], ["Sc", 0.1721, 0.6777, 0.9361], ["Zn", 0.0584, 0.8369, 0.8931], ["O", 0.6884, 0.0095, 0.7419], ["O", 0.3765, 0.8934, 0.7449], ["O", 0.1886, 0.0151, 0.9113], ["Sc", 0.3334, 0.4778, 0.9347], ["Zn", 0.6549, 0.6224, 0.9401], ["Zn", 0.9966, 0.1585, 0.6594], ["Zn", 0.2957, 0.8341, 0.8326], ["Sc", 0.8171, 0.6416, 0.8377], ["O", 0.2233, 0.071, 0.7422], ["Zn", 0.8161, 0.8291, 0.6555], ["Zn", 0.797, 0.6587, 0.77], ["O", 0.514, 0.6535, 0.9161], ["Zn", 0.9997, 0.665, 0.6585], ["O", 0.6721, 0.3382, 0.6321], ["O", 0.9313, 0.7717, 0.8023], ["O", 0.6845, 0.6657, 0.6827], ["O", 0.6755, 0.3345, 0.964], ["O", 0.8263, 0.5027, 0.6817]]}, "definitions": "The barrier for holes is the channel's valence edge less the insulator's, and that for electrons is the insulator's conduction edge less the channel's. By our own rule, the glass's valence edge passes over one filled level for every 20 anions, which in oxides usually puts it 0.2 to 0.7 eV under the highest, and with nitrogen can put it further. Its conduction edge passes over up to as many empty levels that are spread over fewer than ten atoms.", "run_times": ["r²SCAN and HSE06 on the channel's crystal (8 atoms): 8 s on 16 vCPUs (Intel Xeon).", "melt, quench and vibrations of the glass with PET-MAD, 6 runs (129 atoms): 2,349 to 2,525 s each on 4 vCPUs (AMD EPYC).", "r²SCAN relaxation of the glass in the DFT code, 6 runs (129 atoms): 140 to 908 s each on 16 vCPUs (AMD EPYC, Intel Xeon).", "levels of the glass in the DFT code, once with HSE06 and twice with dielectric-dependent PBE0, 6 runs (129 atoms): 448 to 1,075 s each on 16 vCPUs (AMD EPYC, Intel Xeon).", "melt and quench of the insulator on the channel with PET-MAD, 10 runs (296 atoms): 788 to 2,627 s each on 16 vCPUs (AMD EPYC, Intel Xeon).", "r²SCAN relaxation of the stack in the DFT code, 10 runs (392 atoms): 225 to 623 s each on 16 vCPUs (AMD EPYC, Intel Xeon)."]}